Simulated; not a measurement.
{"formula": "Sc5AuAl4", "space_group": "P4/mmm", "property": "Bader charges", "method": {"name": "r²SCAN, with Bader's analysis of the density", "program": "our DFT code", "known_error": "In our tests on over 100 crystals, our DFT code's and VASP's mean charges of an element differed by 0.01 e in the median, and by about 0.3 e at most, in perchlorates, where our DFT code's match a calculation with all the electrons."}, "notes": ["Sites are numbered by element in the order of the structure's list, and are given only where an element's atoms differ by 0.05 e or more.", "A Bader charge is not an oxidation state: in a salt it's usually smaller, and in an alloy it also counts how the atoms share the space.", "Our own script averages the atoms' charges, and gives any maximum of the density on a bond between two like atoms of a non-metal or metalloid to those atoms.", "Electrons between the atoms, as in an electride, count as an atom's unless the density has a maximum there.", "The values leave out spin–orbit coupling."], "values": {"mean_charges_e": {"Sc": 1.37, "Au": -1.81, "Al": -1.26}, "charges_of_unlike_sites_e": {"Sc1": 1.28, "Sc2": 1.29, "Sc3": 1.5}, "mean_basin_volumes_Å3": {"Sc": 12.3, "Au": 28.4, "Al": 25.8}}, "structure": {"cell": {"a": 3.396, "c": 16.721}, "sites": [["Sc", "1a", 0, 0, 0], ["Sc", "2g", 0, 0, 0.1991], ["Sc", "2g", 0, 0, 0.4014], ["Au", "1d", 0.5, 0.5, 0.5], ["Al", "2h", 0.5, 0.5, 0.0994], ["Al", "2h", 0.5, 0.5, 0.2983]], "relaxed_in": "r²SCAN", "starting_structure": "a calculated one from the Alexandria database"}, "ground_state": {"method": "r²SCAN", "program": "our DFT code", "energy_above_hull_meV_per_atom": 26, "magnetic_order": "none"}, "run_times": {"this_property": ["Our DFT code, r²SCAN single point with Bader charges (10 atoms, 484 k-points): 19 s on 4 vCPUs (AMD EPYC)."]}}